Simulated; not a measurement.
{"formula": "Ti5As3N", "space_group": "P6_3/mcm", "property": "orbital make-up of the electronic states", "method": {"name": "r²SCAN, with Löwdin's projections of the states", "program": "our DFT code", "known_error": "In our tests on 61 crystals, our DFT code and VASP agreed within 0.05 eV on a centre and 1 point on a share nine times in ten, but another choice of orbitals often changes a share by 10 to 60% of itself, and typically moves a centre by 0.1 eV, or by 0.3 for an early metal's d and 0.7 for a metal's p."}, "notes": ["Our DFT code projects the states on free atoms' orbitals, made orthogonal by Löwdin's method, and our own script averages over energy, so counts and shares are approximate.", "A shell's centre is the mean energy of the middle 80% of its filled states, over all its element's atoms, and its marks are the means around their 10% and 90% points. Its count includes its share of the bonds, so a formally empty shell has one too.", "What a shell has below the lowest energy that is counted, as in the 2s bands of N, O and F, is left out, so its count can be short.", "Energies are from the Fermi level, and states are counted down to −12 eV, or −17 for As 4s. A shell may have gaps between its marks, so its centre is a mean and needn't be a level. Weight in a distant band can pull a mark far out, and the centre too.", "Densities of states are of both spins, and are converged to about 5%, except beside narrow peaks and in dips. Those at the Fermi level are averaged over about 0.1 eV, so beside a steep edge they take in its tail.", "The rest of the states lies in shells that aren't named, such as most elements' outer s, or in no orbital, as between the atoms. Most metals' empty p shells aren't projected on, so their neighbours' counts and shares take in part of that weight."], "structure": {"cell": {"a": 7.392, "c": 5.349}, "sites": [["Ti", "4d", "1/3", "2/3", 0], ["Ti", "6g", 0.2252, 0, 0.25], ["As", "6g", 0.596, 0, 0.25], ["N", "2b", 0, 0, 0]], "relaxed_in": "r²SCAN", "starting_structure": "a calculated one from the Alexandria database"}, "values": {"filled_shells": {"Ti 3d": {"electrons_per_atom": 2.9, "centre_eV": -2.33, "lower_mark_eV": -5.6, "upper_mark_eV": -0.3}, "As 4s": {"electrons_per_atom": 1.5, "centre_eV": -12.38, "lower_mark_eV": -13.5, "upper_mark_eV": -9.7}, "As 4p": {"electrons_per_atom": 3.7, "centre_eV": -4.51, "lower_mark_eV": -6.5, "upper_mark_eV": -2.6}, "N 2p": {"electrons_per_atom": 4.1, "centre_eV": -5.1, "lower_mark_eV": -6.7, "upper_mark_eV": -3.0}}, "states_at_the_fermi_level_per_eV_per_atom": 0.73, "mean_states_per_eV_per_atom_in_ranges_from_the_fermi_level": {"−1.5 to 0 eV": 0.56, "−0.3 to 0 eV": 0.66, "0 to 0.3 eV": 0.51, "0 to 1.5 eV": 0.75}, "shares_at_the_fermi_level_percent": {"Ti 3d": 87, "As 4p": 5, "N 2p": 2, "As 4s": 1, "the rest": 6}, "states_at_the_fermi_level_per_eV_per_atom_of_its_element": {"Ti 3d": 1.14, "As 4s": 0.019, "As 4p": 0.099, "N 2p": 0.1}}, "ground_state": {"method": "r²SCAN", "program": "our DFT code", "energy_above_hull_meV_per_atom": 41, "magnetic_order": "none"}, "notes_on_the_results": {"notes": ["Within 1.5 eV of the Fermi level the density of states, per eV and atom and averaged over about 0.1 eV, is highest (1.22) at the upper end of that range. Within 1.5 eV of the Fermi level it is lowest (0.27) at the lower end of that range."]}, "run_times": {"this_property": ["Our DFT code, r²SCAN single point with density of states (18 atoms, 252 k-points, 1,200-point k-mesh for the density of states): 27 s on 16 vCPUs (AMD EPYC)."]}}